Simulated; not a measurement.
{"formula": "Mn2Ni4Zn2C", "space_group": "I4/mmm", "property": "altermagnetism and spin splitting", "method": {"name": "r²SCAN", "program": "dft", "known_error": "Its classing of a given order agreed with a second analysis for all 137 antiferromagnets in our tests, so it is as sure as the calculated order and structure."}, "notes": ["In the calculated order, spins are parallel out to 2.68 Å, and opposed in all of the Mn–Ni pairs at 2.73 Å and in none of the Mn–Mn pairs at 3.16 Å. The real crystal's pattern can be another.", "The remaining notes are on the crystal's structure and ground state.", "r²SCAN can give a metal moments that are too large, or that the real one lacks, and can choose the wrong order."], "structure": {"cell": {"a": 5.366, "c": 7.08}, "sites": [["Mn", "4e", 0, 0, 0.2769], ["Ni", "8h", 0.2501, 0.2501, 0], ["Zn", "4d", 0, 0.5, 0.25], ["C", "2a", 0, 0, 0]], "relaxed_in": "r²SCAN", "starting_structure": "a calculated one from the Alexandria database"}, "values": {"is_altermagnet": false, "largest_spin_moment_within_a_sphere_μB": 3.02}, "ground_state": {"method": "r²SCAN", "program": "dft", "energy_above_hull_meV_per_atom": 83, "magnetic_order": "antiferromagnetic"}, "notes_on_the_results": {"notes": ["It isn't an altermagnet, since a translation takes one spin's atoms to the other's, which makes the two spins' bands the same at every k-point. None of the orders that were searched is one."]}}